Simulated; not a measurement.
{"formula": "Ba6Pt3Ag", "space_group": "P2_1/m", "property": "relaxed structure and formation energy", "method": {"name": "r²SCAN", "program": "our DFT code", "known_error": "On alloys and other crystals with few anions or none in our tests, it missed measured formation enthalpies by 0.05 eV per atom and volumes by 1.5% on average. Its competing phases and elements may have used any of our builds. Put on one zero, their energies agreed within 0.13 meV per atom in nine of ten, but about one magnetic run in fifty ended in another state."}, "notes": ["A learned potential took the relaxation's first steps, and DFT finished it. No distortion of lower symmetry was looked for, except any that an order of spins or orbitals brings, so the crystal may be unstable against one.", "The values with spin–orbit coupling rest on a further run, with no atom moved. All the others leave it out. In our tests on six compounds, our DFT code and VASP differed by 0.01 eV per atom on average in the coupling's effect on the formation energy.", "The hull is built from a list of measured and predicted phases of these elements, in the same method. Most of those were relaxed by a learned potential and then loosely by DFT, which in a few left the potential's cell as it was.", "In our tests the cohesive energies of 22 transition metals missed by 0.4 eV per atom on average, and a compound carries its elements' errors in proportion.", "The states at the Fermi level are averaged over about 0.1 eV.", "A label such as Ba1 counts that element's sites, in the structure's order.", "The formation energy is relative to bcc Ba, fcc Pt and fcc Ag.", "Our list of phases has no other structure of this formula, so none was compared."], "structure": {"cell": {"a": 13.106, "b": 4.647, "c": 13.308, "beta": 108.87}, "sites": [["Ba", "2e", 0.038, 0.25, 0.3961], ["Ba", "2e", 0.1062, 0.25, 0.9436], ["Ba", "2e", 0.3723, 0.25, 0.5391], ["Ba", "2e", 0.5744, 0.25, 0.9109], ["Ba", "2e", 0.7189, 0.25, 0.2409], ["Ba", "2e", 0.7834, 0.25, 0.7376], ["Pt", "2e", 0.0527, 0.25, 0.166], ["Pt", "2e", 0.342, 0.25, 0.9214], ["Pt", "2e", 0.805, 0.25, 0.5011], ["Ag", "2e", 0.445, 0.25, 0.3009]], "relaxed_in": "r²SCAN", "before_relaxation": {"source": "a calculated one from the Alexandria database", "space_group": "P2_1/m", "cell": {"a": 13.229, "b": 4.688, "c": 13.467, "beta": 108.87}, "sites": [["Ba", "2e", 0.034, 0.25, 0.3932], ["Ba", "2e", 0.1076, 0.25, 0.9448], ["Ba", "2e", 0.3708, 0.25, 0.5368], ["Ba", "2e", 0.5747, 0.25, 0.9105], ["Ba", "2e", 0.7142, 0.25, 0.2411], ["Ba", "2e", 0.783, 0.25, 0.7364], ["Pt", "2e", 0.0535, 0.25, 0.1654], ["Pt", "2e", 0.3422, 0.25, 0.9221], ["Pt", "2e", 0.8072, 0.25, 0.5004], ["Ag", "2e", 0.4464, 0.25, 0.3013]]}}, "values": {"formation_energy_eV_per_atom": -0.644, "energy_above_hull_meV_per_atom": 31, "cohesive_energy_eV_per_atom": 3.86, "band_gap_eV": 0.0, "states_at_fermi_level_per_eV_per_atom": 0.64, "unenhanced_sommerfeld_coefficient_mJ_per_K2_per_mol_of_atoms": 1.5, "density_g_per_cm3": 6.57, "volume_Å3_per_atom": 38.35, "magnetic_order": "none", "formation_energy_with_spin_orbit_eV_per_atom": -0.601, "band_gap_with_spin_orbit_eV": 0.0, "states_at_fermi_level_with_spin_orbit_per_eV_per_atom": 0.64, "dimensions_of_bonding": 3, "is_polar": false, "nearest_neighbours_Å": {"Ba–Pt": 3.09, "Ba–Ag": 3.52}, "neighbours": {"Ba1": "4 Pt (2 at 3.11, 1 at 3.13 and 1 at 3.75 Å) and 6 Ba at 3.98 to 4.17 Å", "Ba2": "4 Pt (2 at 3.15, 1 at 3.20 and 1 at 3.25 Å)", "Ba3": "2 Pt at 3.21 Å and 3 Ag (2 at 3.52 and 1 at 3.59 Å)", "Ba4": "3 Pt (1 at 3.09 and 2 at 3.16 Å) and 2 Ag at 3.60 Å", "Ba5": "3 Pt (2 at 3.10 and 1 at 3.28 Å), 1 Ag at 3.92 Å and 1 Ba at 4.02 Å", "Ba6": "3 Pt (2 at 3.14 and 1 at 3.25 Å) and 2 Ag at 3.69 Å", "Pt1": "6 Ba at 3.13 to 3.25 Å [octahedron, angles 81 to 102°]", "Pt2": "6 Ba at 3.09 to 3.20 Å [octahedron, angles 84 to 97°]", "Pt3": "7 Ba (6 at 3.11 to 3.28 and 1 at 3.75 Å)", "Ag": "8 Ba at 3.52 to 3.92 Å"}, "lowest_mixture_of_other_formulas": [{"formula": "Ba2Pt", "space_group": "R-3m", "share_of_atoms": 0.75, "formation_energy_eV_per_atom": -0.723, "structure_is_from": "Alexandria"}, {"formula": "BaAg2", "space_group": "P6/mmm", "share_of_atoms": 0.15, "formation_energy_eV_per_atom": -0.291, "structure_is_from": "the Materials Project"}, {"formula": "BaPt", "space_group": "P6_3/mmc", "share_of_atoms": 0.1, "formation_energy_eV_per_atom": -0.893, "structure_is_from": "the Materials Project"}], "energy_above_that_mixture_meV_per_atom": 31}, "notes_on_the_results": {"notes": ["The BaAg₂ in the mixture lies 7 meV per atom below a measured form, which is in space group Imma (COD 2009180).", "No lower state came from starting with parallel spins."]}, "run_times": {"relaxation_and_ground_state": ["The learned potential PET-MAD, first guess at the structure, which DFT may not use (20 atoms): 13 s on 4 vCPUs (AMD EPYC).", "Our DFT code, r²SCAN single point, 4 runs (20 atoms): from 7 s (48 k-points, light settings) to 45 s (48 k-points, spin-polarised, light settings) on 16 vCPUs, summing to 1.9 min.", "Our DFT code, r²SCAN relaxation, 2 runs (20 atoms): 33 s (56 k-points, 6 steps) and 33 s (120 k-points, 2 steps) on 16 vCPUs.", "Our DFT code, r²SCAN single point with band energies (20 atoms, 60 k-points, bands at 116 k-points): 68 s on 16 vCPUs (Intel Xeon).", "Our DFT code, r²SCAN single point with density of states (20 atoms, 36 k-points, 288-point k-mesh for the density of states): 38 s on 16 vCPUs (Intel Xeon).", "Our DFT code, r²SCAN+SOC single point with density of states (20 atoms, 36 k-points, 288-point k-mesh for the density of states): 3.7 min on 16 vCPUs (Intel Xeon).", "Together these used 2.3 vCPU-hours."]}}